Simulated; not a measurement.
{"formula": "Pd5Zn", "space_group": "R32", "property": "Bader charges", "method": {"name": "r²SCAN, with Bader's analysis of the density", "program": "our DFT code", "known_error": "In our tests on over 100 crystals, our DFT code's and VASP's mean charges of an element differed by 0.01 e in the median, and by about 0.3 e at most, in perchlorates, where our DFT code's match a calculation with all the electrons."}, "notes": ["A Bader charge is not an oxidation state: in a salt it's usually smaller, and in an alloy it also counts how the atoms share the space.", "Our own script averages the atoms' charges, and gives any maximum of the density on a bond between two like atoms of a non-metal or metalloid to those atoms.", "Electrons between the atoms, as in an electride, count as an atom's unless the density has a maximum there."], "structure": {"cell": {"a": 4.74, "c": 13.605}, "sites": [["Pd", "6c", 0, 0, 0.1667], ["Pd", "9d", 0.3353, 0, 0], ["Zn", "3b", 0, 0, 0.5]], "relaxed_in": "r²SCAN", "starting_structure": "a calculated one from the Alexandria database"}, "values": {"mean_charges_e": {"Pd": -0.12, "Zn": 0.59}, "mean_basin_volumes_Å3": {"Pd": 15.4, "Zn": 11.3}}, "ground_state": {"method": "r²SCAN", "program": "our DFT code", "energy_above_hull_meV_per_atom": 36, "magnetic_order": "none"}, "notes_on_the_results": {"notes": ["The remaining notes are on the crystal's structure and ground state.", "Another structure of this formula, one from OQMD in space group Cmmm, lies 32 meV per atom below the crystal."]}, "run_times": {"this_property": ["Our DFT code, r²SCAN single point with Bader charges (6 atoms, 11×11×11 k-mesh, spin-polarised): 7.5 min on 4 vCPUs (Intel Xeon)."]}}